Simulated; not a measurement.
{"formula": "Ba4CaTe5", "space_group": "R-3m", "property": "band gap under pressure", "method": {"name": "r²SCAN+rVV10, from cells of slightly less and more volume with the shape and atoms relaxed, at 0 K", "program": "dft", "known_error": "In our tests of r²SCAN on nine mostly stiff crystals without moments, the gap's dE/d ln V was on average 1.0 eV from the measured one and its dE/dP 7 meV per GPa, though a soft crystal's error per GPa can be many times that."}, "notes": ["The slopes leave out spin–orbit coupling, which can change them.", "The remaining notes are on the crystal's structure and ground state.", "The gap in r²SCAN+rVV10 is typically 20 to 30% too narrow, by our tests.", "With spin–orbit coupling a gap in r²SCAN+rVV10 is usually too narrow, so it needn't be nearer the real one than the gap without."], "values": {"gap_slope_with_pressure_meV_per_GPa": -64.0, "gap_slope_with_log_volume_eV": 2.17, "least_direct_gap_slope_with_log_volume_eV": 1.99, "hydrostatic_bulk_modulus_GPa": 33.9}, "structure": {"cell": {"a": 4.863, "c": 59.753}, "sites": [["Ba", "6c", 0, 0, 0.2012], ["Ba", "6c", 0, 0, 0.3963], ["Ca", "3a", 0, 0, 0], ["Te", "3b", 0, 0, 0.5], ["Te", "6c", 0, 0, 0.0975], ["Te", "6c", 0, 0, 0.3051]], "relaxed_in": "r²SCAN+rVV10", "starting_structure": "a calculated one from the Alexandria database"}, "ground_state": {"method": "r²SCAN+rVV10", "program": "dft", "energy_above_hull_meV_per_atom": 18, "band_gap_eV": 1.81, "band_gap_with_spin_orbit_eV": 1.57, "magnetic_order": "none"}, "notes_on_the_results": {"notes": ["With 2% less and more volume (steps of 0.02 in ln V), and the shape and atoms relaxed, the pressure changes by +0.71 and −0.65 GPa, which is a bulk modulus of 33.9 GPa. Each 1% of volume changes a by 0.35% and c by 0.31%.", "The r²SCAN+rVV10 gap changes by −45 meV when squeezed and by +42 meV when stretched, so dE/d ln V is 2.17 eV and dE/dP is −64.0 meV per GPa.", "The least direct gap changes by −41 meV when squeezed and by +38 meV when stretched, so its dE/d ln V is 1.99 eV and its dE/dP is −58.7 meV per GPa."]}, "run_times": {"this_property": ["r²SCAN+rVV10 relaxation in a fixed cell, 5 runs (10 atoms, 121 k-points): from 5 s (1 step) to 11 s (3 steps) on 16 vCPUs (AMD EPYC), summing to 40 s.", "r²SCAN+rVV10 single point with band energies, 3 runs (10 atoms, 25 k-points): from 15 s (bands at 17 k-points) to 19 s (bands at 16 k-points) on 4 vCPUs (Intel Xeon), summing to 50 s.", "Together these used 14 vCPU-minutes."]}}